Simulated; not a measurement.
{"formula": "HfNb2Te6", "space_group": "C2/m", "property": "relaxed structure and formation energy", "method": {"name": "r²SCAN+rVV10", "program": "dft", "known_error": "On layered crystals in our tests, it missed measured formation enthalpies by 0.08 eV per atom and volumes by 1.9% on average. Its competing phases and elements may have used any of our builds. Put on one zero, their energies agreed within 0.13 meV per atom in nine of ten, but about one magnetic run in fifty ended in another state."}, "notes": ["DFT took every step of the relaxation. No distortion of lower symmetry was looked for, except any that an order of spins or orbitals brings, so the crystal may be unstable against one.", "The values with spin–orbit coupling rest on a further run, with no atom moved and the spins started along c. All the others leave it out.", "The hull is built from a list of measured and predicted phases of these elements, in the same method. Most of those were relaxed by a learned potential and then loosely by DFT, which in a few left the potential's cell as it was.", "In our tests the cohesive energies of 22 transition metals missed by 0.4 eV per atom on average, and a compound carries its elements' errors in proportion.", "The states at the Fermi level are averaged over about 0.1 eV.", "A label such as Te1 counts that element's sites, in the structure's order.", "The formation energy is relative to hcp Hf, bcc Nb and trigonal Te.", "Our list of phases has no other structure of this formula, so none was compared."], "caution": "Some of these results are doubtful; see the notes after them.", "values": {"formation_energy_eV_per_atom": -0.624, "energy_above_hull_meV_per_atom": 67, "cohesive_energy_eV_per_atom": 4.54, "band_gap_eV": 0.0, "states_at_fermi_level_per_eV_per_atom": 0.26, "unenhanced_sommerfeld_coefficient_mJ_per_K2_per_mol_of_atoms": 0.61, "density_g_per_cm3": 7.45, "volume_Å3_per_atom": 27.98, "magnetic_order": "antiferromagnetic", "kind_of_order_is_decided_in_this_method": true, "net_moment_μB_per_formula_unit": 0.0, "formation_energy_with_spin_orbit_eV_per_atom": -0.622, "band_gap_with_spin_orbit_eV": 0.0, "states_at_fermi_level_with_spin_orbit_per_eV_per_atom": 0.28, "dimensions_of_bonding": 2, "is_polar": false, "nearest_neighbours_Å": {"Nb–Te": 2.72, "Hf–Te": 2.87}, "neighbours": {"Hf": "6 Te (4 at 2.87 and 2 at 2.90 Å), 4 Nb at 3.54 Å and 2 Hf at 3.74 Å [HfTe₆ octahedron, angles 81 to 99°]", "Nb": "6 Te at 2.72 to 2.91 Å and 2 Hf at 3.54 Å [NbTe₆ octahedron, angles 79 to 105°]", "Te1": "2 Nb at 2.78 Å and 1 Hf at 2.90 Å", "Te2": "3 Nb (2 at 2.85 and 1 at 2.91 Å)", "Te3": "1 Nb at 2.72 Å and 2 Hf at 2.87 Å"}, "shortest_distances_of_other_pairs_Å": {"Nb–Nb": 3.74}, "lowest_mixture_of_other_formulas": [{"formula": "NbTe2", "space_group": "C2/m", "share_of_atoms": 0.667, "formation_energy_eV_per_atom": -0.547, "structure_is_from": "the Materials Project"}, {"formula": "HfTe2", "space_group": "P-3m1", "share_of_atoms": 0.333, "formation_energy_eV_per_atom": -0.981, "structure_is_from": "the Materials Project"}], "energy_above_that_mixture_meV_per_atom": 67, "lower_form_from_a_second_start": {"space_group": "C2/m", "cell": {"a": 15.045, "b": 3.776, "c": 9.519, "beta": 110.39}, "sites": [["Hf", "2a", 0, 0, 0], ["Nb", "4i", 0.3221, 0, 0.6455], ["Te", "4i", 0.0297, 0, 0.3143], ["Te", "4i", 0.3147, 0, 0.3525], ["Te", "4i", 0.3531, 0, 0.9654]]}}, "structure": {"cell": {"a": 14.94, "b": 3.739, "c": 9.509, "beta": 108.57}, "sites": [["Hf", "2a", 0, 0, 0], ["Nb", "4i", 0.3527, 0, 0.6979], ["Te", "4i", 0.0115, 0, 0.3104], ["Te", "4i", 0.2989, 0, 0.3753], ["Te", "4i", 0.3515, 0, 0.9833]], "relaxed_in": "r²SCAN+rVV10", "before_relaxation": {"source": "a calculated one from the Alexandria database", "space_group": "C2/m", "cell": {"a": 15.124, "b": 3.699, "c": 9.67, "beta": 109.94}, "sites": [["Hf", "2a", 0, 0, 0], ["Nb", "4i", 0.3585, 0, 0.7053], ["Te", "4i", 0.0071, 0, 0.3082], ["Te", "4i", 0.2954, 0, 0.3843], ["Te", "4i", 0.3495, 0, 0.9808]]}}, "notes_on_the_results": {"notes": ["Through its 6 Te, Hf shares edges with 2 Hf and 4 Nb. Through its 6 Te, Nb shares edges with 2 Hf and 4 Nb.", "The strongest bonds, judged by their lengths, form layers, and the shortest contact between those is Te–Te at 3.66 Å.", "Started from a learned potential's guess instead, DFT relaxes the crystal into another form, with space group C2/m and 28.16 Å³ per atom, which is 31 meV per atom lower, and which the energy above the hull doesn't count. That form is antiferromagnetic, with moments of up to 0.27 μB within atomic spheres.", "Neighbours in that form: Hf has 6 Te (4 at 2.84 and 2 at 2.87 Å) and 2 Hf at 3.78 Å [HfTe₆ octahedron, angles 83 to 97°]. Nb has 6 Te at 2.75 to 2.92 Å and 2 Nb at 3.43 Å [NbTe₆ octahedron, angles 81 to 104°]. Te1 has 2 Nb at 2.84 Å and 1 Hf at 2.87 Å. Te2 has 3 Nb (1 at 2.75 and 2 at 2.80 Å). Te3 has 2 Hf at 2.84 Å and 1 Nb at 2.92 Å. The shortest Hf–Nb distance is 3.98 Å.", "In that form the strongest bonds, judged by their lengths, form layers, and the shortest contact between those is Te–Te at 3.87 Å.", "The other values and the later notes are of the crystal, and not of that form.", "Only some starts reach its moments, and DFT often gives such a metal moments that the real one lacks, so this one's may not be real.", "It has no gap, as the valence and conduction bands overlap, by at least 0.31 eV.", "With spin–orbit coupling it has no gap, as the valence and conduction bands overlap by at least 0.25 eV. Without it there is none, as they overlap by at least 0.31 eV. The two overlaps come from different k-points, so a change in them needn't all be the coupling's."]}, "run_times": {"relaxation_and_ground_state": ["The learned potential PET-MAD, first guess at the structure, which DFT may not use (9 atoms): 10 s on 4 vCPUs (Intel Xeon).", "r²SCAN+rVV10 single point, 9 runs (9 atoms): from 9 s (144 k-points, light settings) to 22 s (36 k-points, spin-polarised) on 4 vCPUs, summing to 2.2 min.", "r²SCAN+rVV10 single point, 31 runs (light settings): from 8 s (9 atoms, 120 k-points, spin-polarised) to 4.0 min (36 atoms, 48 k-points, spin-polarised) on 16 vCPUs, summing to 19 min.", "r²SCAN+rVV10 relaxation, 16 runs: from 7 s (9 atoms, 60 k-points, 5 steps) to 3.9 min (18 atoms, 240 k-points, spin-polarised, 5 steps) on 16 vCPUs, summing to 17 min.", "r²SCAN+rVV10 single point, 4 runs (spin-polarised, light settings): from 53 s (9 atoms, 120 k-points) to 1.9 min (18 atoms, 80 k-points) on 16 vCPUs, summing to 5.3 min.", "r²SCAN+rVV10 single point with band energies, 3 runs (18 atoms, 240 k-points, spin-polarised): from 68 s (bands at 30 k-points) to 2.4 min (bands at 274 k-points) on 16 vCPUs (AMD EPYC), summing to 5.0 min.", "r²SCAN+rVV10 single point with density of states (18 atoms, 45 k-points, 360-point k-mesh for the density of states, spin-polarised): 45 s on 16 vCPUs (AMD EPYC).", "r²SCAN+rVV10+SOC single point with density of states (18 atoms, 45 k-points, 360-point k-mesh for the density of states): 3.1 min on 16 vCPUs (AMD EPYC).", "r²SCAN+rVV10+SOC single point with band energies (18 atoms, 45 k-points, bands at 16 k-points): 70 s on 16 vCPUs (AMD EPYC).", "Together these used 14 vCPU-hours."]}}